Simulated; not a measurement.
{"formula": "Cs2LiNp2S6", "space_group": "C2/m", "property": "electric field gradients and quadrupole couplings", "method": {"name": "r²SCAN+rVV10", "program": "dft", "known_error": "In our tests on 74 crystals, none a known magnet or with a U, 83 quadrupole couplings lay typically 10% from the measured ones, but small ones can be far off, and in four salts with nearly degenerate d orbitals Fe's Mössbauer splittings were mostly 1.6 to 3 times too large."}, "notes": ["The gradients are for atoms at rest. Vzz is the tensor's principal value of largest size. A coupling is the size of eQVzz/h, for the isotope's tabulated quadrupole moment Q (Stone, IAEA, INDC(NDS)-0833, 2021). A site's number counts its element's sites in the structure's order.", "Spin–orbit coupling is left out, which can move the gradients at and beside Np. In our tests it moved some heavy elements' by next to nothing, and Bi's in Bi₂Se₃ by over half.", "The gradients are those of the magnetic state, whose order, uneven filling of the orbitals or slight distortion can give a site a gradient or an asymmetry that the structure's symmetry forbids. Where it makes a site's atoms differ, the largest is given. An NQR line leaves out the hyperfine field of that order, which would split it.", "The remaining notes are on the crystal's structure and ground state.", "A partly filled 5f shell has several states in r²SCAN, and a calculation can end in one that is up to 0.1 eV per atom above the lowest, with another gap and another ranking of the magnetic orders.", "The ground state's moments on neptunium are the spins alone, without the orbital moments that spin–orbit coupling brings. The real moments on neptunium, and their order, may be quite different, or they may vanish.", "r²SCAN puts the filled 5f levels of neptunium too high and the empty ones too low, so the real gap may be much wider than r²SCAN's.", "r²SCAN+rVV10 can choose the wrong magnetic order, or give one to a crystal that really has none."], "caution": "Some of these results are doubtful; see the notes after them.", "values": {"sites": {"Cs": {"Vzz_1e21_V_per_m2": -14.0, "asymmetry": 0.16, "isotope": "133Cs", "quadrupole_coupling_size_MHz": 1.16, "highest_NQR_line_MHz": 0.248}, "Li": {"Vzz_1e21_V_per_m2": 0.034, "asymmetry": 0.17, "Vzz_axis": "along c", "isotope": "7Li", "quadrupole_coupling_size_MHz": 0.033, "highest_NQR_line_MHz": 0.017}, "Np": {"Vzz_1e21_V_per_m2": null}, "S1": {"Vzz_1e21_V_per_m2": -1.5, "asymmetry": 0.91, "isotope": "33S", "quadrupole_coupling_size_MHz": 2.52, "highest_NQR_line_MHz": 1.42}, "S2": {"Vzz_1e21_V_per_m2": -0.99, "asymmetry": 0.49, "isotope": "33S", "quadrupole_coupling_size_MHz": 1.67, "highest_NQR_line_MHz": 0.865}}}, "structure": {"cell": {"a": 6.948, "b": 11.816, "c": 8.337, "beta": 104.58}, "sites": [["Cs", "4g", 0, 0.1611, 0], ["Li", "2c", 0, 0, 0.5], ["Np", "4h", 0, 0.3326, 0.5], ["S", "4i", 0.298, 0, 0.3254], ["S", "8j", 0.2268, 0.1744, 0.6754]], "relaxed_in": "r²SCAN+rVV10", "starting_structure": "a calculated one from the Alexandria database"}, "ground_state": {"method": "r²SCAN+rVV10", "program": "dft", "energy_above_hull_meV_per_atom": 71, "magnetic_order": "ferromagnetic", "kind_of_order_is_decided_in_this_method": false}, "notes_on_the_results": {"notes": ["In 10²¹ V/m², Vzz comes out as +17.5 (asymmetry 0.41) at Np. That isn't given as a value, since the f shell may be partly filled, and this calculation can't be relied on for which of its orbitals are filled.", "Where the asymmetry is near 1, Vzz's sign and axis say little.", "The remaining notes are on the crystal's structure and ground state.", "The magnetic order is undecided, since an order that lay near or below parallel spins in rougher runs has no final run on this structure."]}, "run_times": {"this_property": ["r²SCAN+rVV10 single point with electric field gradients (22 atoms, 72 k-points, spin-polarised): 18 min on 16 vCPUs (Intel Xeon)."]}}